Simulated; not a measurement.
{"material": "Fm-3m VN(100) on Fm-3m HgPo(100)", "family": "joints between two conductors", "design": {"substrate": "HgPo", "film": "VN", "fit": 1}, "method": "One abrupt interface between two stoichiometric slabs in vacuum, at 0 K, with the film strained to the substrate. Indices are on the axes of each space group's standard setting. Each crystal was relaxed beforehand in r²SCAN+rVV10 in VASP. The learned potential PET-MAD ranked its faces and endings, and with D3 chose the arrangement, and but for magnetic metals and some other magnets set the film's thinning and inner displacements and each slab's far face, which DFT holds as they are. r²SCAN+rVV10 in our DFT code (PAW, 480 eV, dipole correction) relaxed up to 6 Å on each side of the interface, and the same atoms of each slab alone, for up to three pairs of endings. The values are those of the pair with the highest work of separation less the cost of its two cuts, which is the potential's less what the bare slabs gain in DFT.", "check_against_measurements": {"summary": "The works were compared with published values for 30 pairs. The 6 pairs of solid elements, whose values rest on estimated surface energies, were 0.27 J/m² off (root mean square), but the 24 of a metal on a carbide, nitride or boride, mostly measured as liquid drops and then raised by 28% (the median by which the solid metals' calculated surface energies exceed their liquids' measured surface tensions), were 1.3 J/m² too high on average, and their differences hardly beat predicting none (1.15 against 1.26 J/m²). The work functions of 41 faces, nearly all of elements, were 0.31 eV off, and 0.11 eV too low on average. Works between other compounds, and the distance, are unchecked. About a fifth of the library was added after this comparison: most of its magnets, ordered alloys and semimetals, every crystal of over 24 atoms, and those with Pr, Nd or a noble gas.", "properties": {"work of separation": {"bar": "missed, with an error in a change of 1.18 J/m², against a bar of 0.45 and 1.44 for predicting no change", "least_change_taken_as_resolved": "1.45 J/m²"}, "contact potential": {"bar": "missed, with an error in a change of 0.41 eV, against a bar of 0.30 and 0.82 for predicting no change", "least_change_taken_as_resolved": "0.45 eV"}}}, "warnings": ["VN is taken to have no magnetic order, and so has no spin here, whether or not r²SCAN would give it a moment.", "Nothing tests how far the two crystals would react in time, or whether this interface could be grown. Other faces, endings or oxygen contents can give very different values."], "caution": "Some of these results are doubtful; see the notes after them.", "substrate": {"formula": "HgPo", "space_group": "Fm-3m", "lattice_lengths_A": [6.222, 6.222, 6.222], "face": "(100)", "cells_in_the_ending": 1, "outer_planes_before_relaxing": "HgPo, HgPo at 3.1 Å", "on_the_relaxed_bare_face": "each element's outermost atom lies at a depth of 0.0 Å for Po and 0.2 Å for Hg", "bare_work_function_eV": 4.76}, "film": {"formula": "VN", "space_group": "Fm-3m", "lattice_lengths_A": [4.099, 4.099, 4.099], "face": "(100)", "cells_in_the_ending": 1, "outer_planes_before_relaxing": "VN, VN at 2.0 Å", "on_the_relaxed_bare_face": "each element's outermost atom lies at a depth of 0.0 Å for N and 0.3 Å for V", "note": "The lattice lengths are the unstrained crystal's, and the bare levels the strained film's.", "bare_work_function_eV": 3.8}, "fit": "5 cells of VN(100) on 2 of HgPo(100), with [031] along [001], in 38.7 Å² and 76 atoms; the film is strained by −4.0% and −4.0% in the plane and +2.6% along its normal", "values": {"work_of_separation_J_per_m2": 0.87, "shortest_distance_across_A": 2.96, "contact_potential_eV": -0.96}, "standard_errors": {}, "definitions": {"work_of_separation_J_per_m2": "The energy to part the interface into two relaxed slabs, with the film still strained.", "shortest_distance_across_A": "The shortest distance between an atom of the substrate and one of the film.", "contact_potential_eV": "The film's work function less the substrate's, on the bare faces that join."}, "search": ["the learned potential PET-MAD, with D3's dispersion, relaxed 32 placings, and has a work of separation of 1.08 J/m² for this one", "HgPo ends, before relaxing and in one cell of its face, in HgPo, HgPo at 3.1 Å", "VN ends, before relaxing and in one cell of its face, in VN, VN at 2.0 Å"], "other_endings": [], "bonding": "shortest distance across 2.96 Å (V–Po, the film's atom first); contacts within 1.17 times their covalent radii and 0.7 Å of both atoms' shortest: V–Po 5.2 per nm² at 2.96 Å, V–Hg 5.2 per nm² at 2.97 Å", "structure": {"cell_A": [[4.4, 4.4, 0.0], [-4.4, 4.4, 0.0], [0.0, 0.0, 38.4]], "symbols": "Hg Po Hg Po Hg Po Hg Po Hg Po Hg Po Hg Po Hg Po V N V N V N V N V N V N V N V N V N V N V N V N V N V N V N V N V N V N V N V N V N V N V N V N V N V N V N V N V N V N", "substrate_atoms": 16, "positions_from_the_learned_potential_A": [[-2.2, 6.59, 7.72], [4.39, 4.4, 7.66], [-4.38, 4.4, 10.84], [-2.18, 6.6, 10.89], [-2.17, 6.5, 13.94], [4.31, 4.43, 14.1], [3.75, 4.36, 17.14], [-2.12, 5.99, 17.21], [2.2, 6.59, 7.72], [-0.01, 4.4, 7.66], [0.02, 4.4, 10.84], [-2.18, 2.2, 10.89], [-2.2, 2.3, 13.94], [0.12, 4.38, 14.09], [0.66, 4.43, 17.14], [-2.27, 2.82, 17.21], [-0.72, 3.91, 30.45], [1.05, 4.79, 30.74], [-1.59, 5.67, 28.65], [-0.71, 3.91, 28.44], [-0.72, 3.92, 26.38], [-1.6, 5.68, 26.38], [-1.77, 5.72, 24.43], [-0.89, 3.96, 24.25], [-0.89, 3.93, 22.04], [-1.71, 5.71, 22.23], [-1.78, 5.78, 20.12], [-0.86, 3.98, 20.03], [1.92, 3.03, 30.45], [3.69, 3.91, 30.74], [1.04, 4.79, 28.65], [1.93, 3.03, 28.44], [1.92, 3.04, 26.38], [1.04, 4.8, 26.38], [0.85, 4.83, 24.42], [1.77, 3.08, 24.24], [1.8, 3.03, 22.06], [0.9, 4.82, 22.23], [0.91, 4.85, 20.22], [1.75, 3.11, 20.02], [2.8, 5.67, 30.45], [0.17, 2.15, 30.74], [-2.47, 3.03, 28.65], [2.81, 5.67, 28.44], [2.8, 5.68, 26.38], [-2.48, 3.04, 26.38], [-2.68, 3.1, 24.43], [2.64, 5.73, 24.25], [2.64, 5.76, 22.06], [-2.65, 3.09, 22.23], [-2.59, 3.03, 20.13], [2.67, 5.7, 20.02], [-3.36, 4.79, 30.45], [-1.59, 5.67, 30.74], [0.17, 2.15, 28.65], [-3.35, 4.79, 28.44], [-3.36, 4.8, 26.38], [0.16, 2.16, 26.38], [-0.02, 2.22, 24.43], [-3.52, 4.86, 24.25], [-3.46, 4.86, 22.04], [0.02, 2.2, 22.25], [0.01, 2.21, 20.25], [-3.51, 4.83, 20.04], [0.16, 6.55, 30.45], [-2.47, 3.03, 30.74], [3.68, 3.91, 28.65], [0.17, 6.55, 28.44], [0.16, 6.56, 26.38], [3.68, 3.92, 26.38], [3.52, 3.97, 24.42], [0.01, 6.6, 24.24], [0.02, 6.59, 22.02], [3.54, 3.97, 22.23], [3.52, 3.96, 20.22], [0.01, 6.6, 19.99]], "relaxed_positions_A": [[-2.2, 6.59, 7.72], [4.39, 4.4, 7.66], [-4.38, 4.4, 10.84], [-2.18, 6.6, 10.89], [-2.15, 6.42, 13.88], [4.25, 4.44, 14.03], [3.75, 4.25, 17.07], [-2.23, 5.93, 17.08], [2.2, 6.59, 7.72], [-0.01, 4.4, 7.66], [0.02, 4.4, 10.84], [-2.18, 2.2, 10.89], [-2.24, 2.38, 13.88], [0.16, 4.36, 14.04], [0.65, 4.55, 17.07], [-2.16, 2.87, 17.08], [-0.87, 3.96, 30.42], [0.89, 4.84, 30.71], [-1.75, 5.72, 28.62], [-0.87, 3.96, 28.42], [-0.87, 3.96, 26.36], [-1.75, 5.72, 26.36], [-1.76, 5.73, 24.41], [-0.88, 3.96, 24.17], [-0.9, 3.95, 21.89], [-1.74, 5.72, 22.12], [-1.79, 5.78, 20.0], [-0.88, 3.98, 19.88], [1.77, 3.08, 30.42], [3.53, 3.96, 30.71], [0.89, 4.84, 28.62], [1.77, 3.08, 28.42], [1.77, 3.08, 26.36], [0.89, 4.84, 26.36], [0.88, 4.84, 24.41], [1.76, 3.09, 24.14], [1.79, 3.05, 21.89], [0.88, 4.82, 22.07], [0.89, 4.83, 20.02], [1.74, 3.1, 19.84], [2.65, 5.72, 30.42], [0.01, 2.2, 30.71], [-2.63, 3.08, 28.62], [2.65, 5.72, 28.42], [2.65, 5.72, 26.36], [-2.63, 3.08, 26.36], [-2.64, 3.08, 24.41], [2.64, 5.72, 24.14], [2.62, 5.76, 21.89], [-2.66, 3.09, 22.12], [-2.6, 3.03, 20.0], [2.66, 5.71, 19.83], [-3.51, 4.84, 30.42], [-1.75, 5.72, 30.71], [0.01, 2.2, 28.62], [-3.51, 4.84, 28.42], [-3.51, 4.84, 26.36], [0.01, 2.2, 26.36], [0.0, 2.2, 24.41], [-3.52, 4.84, 24.17], [-3.49, 4.85, 21.89], [0.0, 2.2, 22.11], [0.0, 2.2, 20.1], [-3.51, 4.82, 19.88], [0.01, 6.6, 30.42], [-2.63, 3.08, 30.71], [3.53, 3.96, 28.62], [0.01, 6.6, 28.42], [0.01, 6.6, 26.36], [3.53, 3.96, 26.36], [3.53, 3.96, 24.41], [0.0, 6.6, 24.15], [0.0, 6.6, 21.86], [3.52, 3.98, 22.07], [3.52, 3.97, 20.02], [0.0, 6.6, 19.82]], "largest_force_eV_per_A": 0.063}, "notes_on_the_results": {"warnings": ["In the joined cell, through much of the slab of HgPo, some distances between neighbours have changed by about 0.3 Å beyond any strain, so it may no longer have the structure that is named."]}, "run_times": ["structure search with the learned potential PET-MAD and D3 (76 atoms): 115 s on 16 vCPUs (AMD EPYC).", "r²SCAN+rVV10 relaxation of a slab in our DFT code, 2 runs (16 to 76 atoms): 94 to 1,149 s each on 16 vCPUs (AMD EPYC).", "r²SCAN+rVV10 single point of a slab in our DFT code, 2 runs (16 to 76 atoms): 66 to 438 s each on 16 vCPUs (AMD EPYC).", "r²SCAN+rVV10 relaxation of a slab in our DFT code (60 atoms): 113 s on 16 vCPUs (AMD EPYC).", "r²SCAN+rVV10 single point of a slab in our DFT code (60 atoms): 67 s on 16 vCPUs (AMD EPYC)."]}